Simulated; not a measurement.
{"formula": "CaMgSn", "space_group": "P2_1/m", "property": "refractive index and optical absorption", "method": {"name": "r²SCAN with spin–orbit coupling, by independent particles, with the shift that would give HSE06's gap without the coupling, and without excitons, local fields or phonons", "program": "dft"}, "notes": ["Optical spectrum by independent particles, in the DFT code with r²SCAN and spin–orbit coupling, on the structure that r²SCAN relaxed, without excitons, local fields or phonons. Each transition is smeared by 0.1 eV, which limits how well an onset is placed.", "The remaining notes are on the crystal's structure and ground state.", "The ground state's two gaps alone don't show whether spin–orbit coupling has inverted the bands.", "With spin–orbit coupling a gap in r²SCAN is usually too narrow, unless the bands are inverted, so it needn't be nearer the real one than the gap without."], "caution": "Some of these results are doubtful; see the notes after them.", "structure": {"cell": {"a": 7.737, "b": 4.695, "c": 13.335, "beta": 90.11}, "sites": [["Ca", "2e", 0.0104, 0.25, 0.2966], ["Ca", "2e", 0.5219, 0.25, 0.3769], ["Ca", "2e", 0.655, 0.25, 0.0856], ["Mg", "2e", 0.0102, 0.25, 0.9072], ["Mg", "2e", 0.1485, 0.25, 0.5405], ["Mg", "2e", 0.6479, 0.25, 0.7919], ["Sn", "2e", 0.2336, 0.25, 0.0886], ["Sn", "2e", 0.2743, 0.25, 0.7498], ["Sn", "2e", 0.7659, 0.25, 0.5791]], "relaxed_in": "r²SCAN", "starting_structure": "a calculated one from the Alexandria database"}, "values": {"refractive_index_at_589_nm": null, "onset_of_direct_absorption_at_1_per_μm_eV": null}, "ground_state": {"method": "r²SCAN", "program": "dft", "energy_above_hull_meV_per_atom": 0, "magnetic_order": "none"}, "notes_on_the_results": {"notes": ["Since the unshifted direct gap with the coupling is so narrow, none of the figures in these notes is given as a value.", "Every transition is moved up by 0.08 eV, which without the coupling would make the least direct gap 0.27 eV, as in HSE06. The coupling narrows r²SCAN's least direct gap by 0.12 eV, to 0.07 eV, which the shift makes 0.15 eV. It narrows r²SCAN's band gap by 0.12 eV, and the same change turns the 0.27 eV in HSE06 into 0.15 eV.", "Averaged over polarisations, absorption reaches 1 per μm (10⁴ cm⁻¹) at 0.91 eV, which is 0.76 eV above the band gap of 0.15 eV, and 10 per μm at 1.42 eV. At 589 nm (2.10 eV) it is 73 per μm. Direct absorption that is under 1 per μm, but can still matter in a thick piece, begins at the least direct gap of 0.15 eV.", "Some polarisation reaches 1 per μm at 0.85 eV, and at 1.08 eV all of them do, a spread of 0.23 eV. The first polarisation lies at 11° from c and the last nearly perpendicular to the bc plane, 87° apart.", "Up to 7 eV, the mean ε₂, smoothed by 0.1 eV, has a peak of 34 at 2.1 eV.", "With the ions held, the mean permittivity is 18.53 in the static limit, for a long-wave index of 4.31 and a birefringence of 0.269. At 589 nm the mean refractive index is 5.05 (4.97 at 45° from a, 5.00 at 45° from c and 5.21 along b), with a birefringence of 0.235. That photon's energy lies above the direct gap, so the index there is the real part of a complex one, and can change fast with the wavelength. The mean index doesn't rise from 656 nm to 486, where it is 5.68 and 3.68, so it has no Abbe number.", "Sunlight (AM1.5G) offers 69.0 mA/cm² above the band gap of 0.15 eV, of which a film 500 nm thick on a mirror, with no reflection at its front, absorbs 53.9. With only the radiative loss of a perfect absorber with that gap, the film's efficiency would be 0.4%.", "Without the coupling, by the same functional and shift, absorption would reach 1 per μm at 0.96 eV, which is 0.69 eV above its band gap of 0.27 eV; the spread between polarisations would be 0.20 eV; at 589 nm the absorption would be 71 per μm and the index 5.05; the film's efficiency would be 2.7%.", "The shift exceeds the unshifted direct gap with the coupling, so the strength of the absorption near the edge is uncertain. With the coupling the unshifted direct gap is under 0.15 eV. In this sum one k-point at so narrow a gap stands for its whole cell of the mesh, or is missed, so the absorption near the edge and the permittivity can be out several times over.", "The remaining notes are on the crystal's structure and ground state.", "In r²SCAN, a gap as narrow as this crystal's is often half the real one, or less."], "on_the_method": {"known_error": "Our tests don't cover a spectrum that fails its checks."}}, "run_times": {"this_property": ["r²SCAN single point (18 atoms, 24 k-points): 11 s on 4 vCPUs (AMD EPYC).", "HSE06 single point with band energies, 3 runs (18 atoms, 30 k-points): from 29 s to 30 s (both of those: bands at 5 k-points) on 32 vCPUs (AMD EPYC), summing to 89 s.", "r²SCAN+SOC single point with band energies (18 atoms, 30 k-points, with a search for the band edges over many further k-points): 29 s on 16 vCPUs (AMD EPYC).", "r²SCAN+SOC ground state and band symmetries (18 atoms, 48 k-points): 2.9 min on 16 vCPUs (AMD EPYC).", "r²SCAN+SOC single point with independent-particle optics (18 atoms, 48 k-points, 384-point k-mesh for the optics, 438 bands): 11 min on 16 vCPUs (AMD EPYC).", "r²SCAN single point with independent-particle optics, 2 runs (18 atoms, 219 bands): 60 s (48 k-points, 384-point k-mesh for the optics) and 74 s (72 k-points, k·p interpolation between the k-points) on 16 vCPUs.", "Together these used 5.1 vCPU-hours."]}}